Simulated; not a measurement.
{"formula": "Zr5Ir2Bi2", "space_group": "Cmce", "property": "Mössbauer parameters", "of": {"nucleus": "193Ir"}, "method": {"name": "r²SCAN", "program": "dft", "known_error": "These runs use's own PAW data, which differ from the ground state's."}, "notes": ["Spin–orbit coupling is left out, which can move the gradients at and beside Ir and Bi. In our tests it moved some heavy elements' by next to nothing, and Bi's in Bi₂Se₃ by over half."], "values": {"sites": {"Ir": {"isomer_shift_mm_per_s": 2.34, "quadrupole_splitting_mm_per_s": -2.38, "Vzz_1e21_V_per_m2": -14.3, "asymmetry": 0.7, "Vzz_axis": "towards a neighbouring Ir"}}}, "structure": {"cell": {"a": 14.762, "b": 7.434, "c": 7.559}, "sites": [["Zr", "4a", 0, 0, 0], ["Zr", "16g", 0.1134, 0.1575, 0.3365], ["Ir", "8f", 0, 0.1402, 0.6297], ["Bi", "8d", 0.2089, 0, 0]], "relaxed_in": "r²SCAN", "starting_structure": "a guess, made by putting other elements into another crystal's structure, and relaxing or resizing it with learned potentials"}, "ground_state": {"method": "r²SCAN", "program": "dft", "energy_above_hull_meV_per_atom": 0, "magnetic_order": "none"}, "notes_on_the_results": {"notes": ["The parameters are for atoms at rest. Velocities are for the γ ray of 73 keV. The splitting has the sign of eQVzz, for the ground level's tabulated quadrupole moment Q of +751 mb (Stone, IAEA, INDC(NDS)-0833, 2021).", "By Löwdin's projections in the DFT code, Ir's d orbitals hold 7.91 electrons, and dxy + dx²−y² − (dxz + dyz)/2 − dz² is +0.06, with z along the axis of Vzz. These counts move charge from anions to cations, so they compare only between sites with like neighbours, and to about 0.03 electron. A positive imbalance makes Vzz more positive, but uneven p orbitals, which aren't counted, often outweigh it.", "The isomer shift is against Ir metal, from the density at the nucleus by a straight line that is fitted to the measured shifts of 7 sites. So few sites make the known error itself unsure, and five of them are complex ions, which we calculated in salts of our own choice."]}, "run_times": {"this_property": ["r²SCAN single point with electric field gradients (18 atoms, 560 k-points): 5.3 min on 4 vCPUs (Intel Xeon).", "r²SCAN single point with electric field gradients on a coarser k-mesh as a check (18 atoms, 300 k-points): 2.5 min on 4 vCPUs (Intel Xeon).", "r²SCAN single point (18 atoms, 300 k-points): 32 s on 16 vCPUs (AMD EPYC).", "Together these used 40 vCPU-minutes."]}}